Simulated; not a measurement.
{"formula": "Au6Zn2Ge", "space_group": "C2/m", "property": "relaxed structure and formation energy", "method": {"name": "r²SCAN", "program": "dft", "known_error": "On alloys and other crystals with few anions or none in our tests, it missed measured formation enthalpies by 0.05 eV per atom and volumes by 1.5% on average. Its competing phases and elements may have used any of our builds. Put on one zero, their energies agreed within 0.13 meV per atom in nine of ten, but about one magnetic run in fifty ended in another state."}, "notes": ["A learned potential took the relaxation's first steps, and DFT finished it. No distortion of lower symmetry was looked for, except any that an order of spins or orbitals brings, so the crystal may be unstable against one.", "The values with spin–orbit coupling rest on a further run, with no atom moved. All the others leave it out.", "The hull is built from a list of measured and predicted phases of these elements, in the same method. Most of those were relaxed by a learned potential and then loosely by DFT, which in a few left the potential's cell as it was.", "In our tests the cohesive energies of 22 transition metals missed by 0.4 eV per atom on average, and a compound carries its elements' errors in proportion.", "The states at the Fermi level are averaged over about 0.1 eV.", "A label such as Au1 counts that element's sites, in the structure's order.", "The formation energy is relative to fcc Au, hcp Zn and diamond Ge.", "Our list of phases has no other structure of this formula, so none was compared."], "values": {"formation_energy_eV_per_atom": -0.043, "energy_above_hull_meV_per_atom": 90, "cohesive_energy_eV_per_atom": 3.08, "band_gap_eV": 0.0, "states_at_fermi_level_per_eV_per_atom": 0.27, "unenhanced_sommerfeld_coefficient_mJ_per_K2_per_mol_of_atoms": 0.64, "density_g_per_cm3": 14.94, "volume_Å3_per_atom": 17.11, "magnetic_order": "none", "formation_energy_with_spin_orbit_eV_per_atom": -0.046, "band_gap_with_spin_orbit_eV": 0.0, "states_at_fermi_level_with_spin_orbit_per_eV_per_atom": 0.28, "dimensions_of_bonding": 3, "is_polar": false, "nearest_neighbours_Å": {"Au–Ge": 2.61, "Au–Zn": 2.7}, "neighbours": {"Au1": "1 Ge at 2.61 Å, 3 Zn (2 at 2.79 and 1 at 2.97 Å) and 8 Au at 2.91 to 3.09 Å [cuboctahedron]", "Au2": "3 Ge (2 at 2.68 and 1 at 3.20 Å), 3 Zn (1 at 2.70 and 2 at 2.82 Å) and 5 Au (1 at 2.86, 2 at 2.88 and 2 at 3.09 Å)", "Au3": "3 Zn (2 at 2.70 and 1 at 2.75 Å) and 9 Au at 2.86 to 3.00 Å [cuboctahedron]", "Zn": "9 Au at 2.70 to 2.97 Å and 2 Ge at 3.26 Å", "Ge": "8 Au (2 at 2.61, 4 at 2.68 and 2 at 3.20 Å) and 4 Zn at 3.26 Å"}, "lowest_mixture_of_other_formulas": [{"formula": "Au3Zn", "space_group": "Cmce", "share_of_atoms": 0.889, "formation_energy_eV_per_atom": -0.149, "structure_is_from": "the Materials Project"}, {"formula": "Ge", "share_of_atoms": 0.111}], "energy_above_that_mixture_meV_per_atom": 90}, "structure": {"cell": {"a": 9.499, "b": 4.024, "c": 8.213, "beta": 101.28}, "sites": [["Au", "4i", 0.0304, 0, 0.3225], ["Au", "4i", 0.3435, 0, 0.0884], ["Au", "4i", 0.3432, 0, 0.4369], ["Zn", "4i", 0.2885, 0, 0.7529], ["Ge", "2a", 0, 0, 0]], "relaxed_in": "r²SCAN", "before_relaxation": {"source": "a calculated one from the Alexandria database", "space_group": "C2/m", "cell": {"a": 9.337, "b": 4.144, "c": 8.332, "beta": 99.11}, "sites": [["Au", "4i", 0.0279, 0, 0.3239], ["Au", "4i", 0.3403, 0, 0.0898], ["Au", "4i", 0.3423, 0, 0.4379], ["Zn", "4i", 0.2904, 0, 0.7541], ["Ge", "2a", 0, 0, 0]]}}, "notes_on_the_results": {"notes": ["No lower state came from starting with parallel spins."]}, "run_times": {"relaxation_and_ground_state": ["The learned potential PET-MAD, first guess at the structure, which DFT may not use (9 atoms): 11 s on 4 vCPUs (AMD EPYC).", "r²SCAN single point, 4 runs (9 atoms): from 12 s (200 k-points, light settings) to 20 s (200 k-points, spin-polarised, light settings) on 4 vCPUs (AMD EPYC), summing to 64 s.", "r²SCAN single point (9 atoms, 588 k-points): 12 s on 16 vCPUs (AMD EPYC).", "r²SCAN relaxation, 2 runs (9 atoms): 18 s (288 k-points, 9 steps) and 30 s (588 k-points, 8 steps) on 16 vCPUs (AMD EPYC).", "r²SCAN single point with band energies (9 atoms, 300 k-points, bands at 432 k-points): 20 s on 16 vCPUs (AMD EPYC).", "r²SCAN single point with density of states (9 atoms, 144 k-points, 1,152-point k-mesh for the density of states): 17 s on 16 vCPUs (AMD EPYC).", "r²SCAN+SOC single point with density of states (9 atoms, 144 k-points, 1,152-point k-mesh for the density of states): 41 s on 16 vCPUs (AMD EPYC).", "Together these used 42 vCPU-minutes."]}}